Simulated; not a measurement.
{"formula": "MgCrO4", "space_group": "C2/m", "property": "lattice thermal conductivity", "of": {"temperature_K": 600}, "method": {"name": "the phonons' Boltzmann equation with three-phonon, four-phonon and isotope scattering, and wave-like tunnelling between branches, on forces from r²SCAN", "program": "The DFT code, phono3py 4.13 and FourPhonon 1.3, with our own scripts for the force constants", "known_error": "In our tests near 300 K, some in PBEsol, crystals that were too anharmonic for this method or had imaginary modes came out at 0.3 to 4 times the measured value."}, "notes": ["The crystal is taken as perfectly ordered, and any mixing of its elements on one kind of site, as in a solid solution, would usually lower the conductivity, and greatly if their masses differ widely.", "An element's sites are numbered in the order in which the structure lists them.", "Wavevectors q are in the reciprocal axes of the conventional cell.", "The remaining notes are on the crystal's structure and ground state.", "A real form can lie above another if it is made at high pressure or temperature. DFT can also misrank two forms, as r²SCAN puts rutile above anatase, and hcp Co above bcc.", "In a chromate or an alkali metal's vanadate, the gap in r²SCAN can be too wide, as four were by 15 to 23% in our tests."], "caution": "Some of these results are doubtful; see the notes after them.", "structure": {"cell": {"a": 9.92, "b": 9.125, "c": 6.743, "beta": 103.89}, "sites": [["Mg", "4g", 0, 0.1806, 0], ["Mg", "4i", 0.2043, 0, 0.3641], ["Cr", "4h", 0, 0.2551, 0.5], ["Cr", "4i", 0.2754, 0, 0.9108], ["O", "4i", 0.143, 0, 0.0373], ["O", "4i", 0.2135, 0, 0.6667], ["O", "8j", 0.0441, 0.1556, 0.3167], ["O", "8j", 0.133, 0.3533, 0.6038], ["O", "8j", 0.136, 0.3524, 0.0233]], "relaxed_in": "r²SCAN", "starting_structure": "a calculated one from the Materials Project"}, "values": {"conductivity_W_per_m_K": null}, "ground_state": {"method": "r²SCAN", "program": "dft", "energy_above_hull_meV_per_atom": 14, "magnetic_order": "none"}, "notes_on_the_results": {"notes": ["The conductivity isn't settled, since the calculation gives its phonons a mean width of 15.6% of their frequencies, counting none as over 100%, which is too wide for the method, whose limit is 8%. That width may be the method's error, since the crystal has stiff bonds, with phonons up to 1079 cm⁻¹, and where such bonds swing, as in a molecular ion, this method can overstate four-phonon scattering. Without four-phonon scattering, whose calculated rates are unsure once they are so high, the mean width would be 5.3%. The fitted force constants give no imaginary phonon.", "The solution itself came to 1.26 W/(m K), as a mean over directions. That and the figures below may be far off, and count as no values. In our tests, crystals that were too anharmonic mostly came out at 0.4 to 0.9 times their measured conductivities, but CuI at 4 times. The force constants were fitted to the forces in 70 randomly displaced supercells, with Born charges found by perturbation theory with r²SCAN.", "By direction, the solution came to 1.31 W/(m K) along a, 1.22 along b and 1.24 along c.", "The heat capacity is 2.99 MJ/(m³ K). In displacements as large as classical thermal motion's, the cubic forces are 20% of the harmonic ones. The strongest bonds set that figure, which says little of a loosely held atom. Over all the modes, most of which carry little heat, the phonons' widths are on average 15.6% of their frequencies, and would be 5.3% without four-phonon scattering. Four-phonon collisions make 47% of the scattering of those that carry the heat.", "Half of the heat is carried by phonons below 158 cm⁻¹, and nine tenths below 429, in a spectrum that reaches 1079 and whose widest gap runs from 491 to 760. Half is carried by free paths of over 0.58 nm, in modes that hold 6.7% of the heat capacity. Half is carried by phonons that are faster than 1.9 km/s, and half by those that live longer than 0.33 ps. These medians follow whichever modes still carry the heat, so more scattering can raise them.", "By frequency, in steps of 100 cm⁻¹ from zero, the shares of the heat are 33, 28, 16, 9, 5, 0, 0, 2 and 1%, with 4% above 900. By branch, counted from the lowest at each wavevector, the first 6 carry 12, 4, 6, 3, 6 and 4%, and the other 66 together 64%.", "These are the 8 modes with the largest shares of the heat on this mesh of 250 wavevectors, each with its number of equivalent wavevectors, its frequency, speed and lifetime, and their joint share: branch 1 at q = (1/5, 0, 0), ×2, 22 cm⁻¹, 3.4 km/s, 10 ps, 5.2%; branch 1 at q = (1/5, 1/5, 0), ×4, 30 cm⁻¹, 3.3 km/s, 2.6 ps, 2.4%; branch 2 at q = (1/5, 1/5, 0), ×4, 33 cm⁻¹, 3.2 km/s, 1.6 ps, 1.4%; branch 5 at q = (0, 0, 1/5), ×2, 78 cm⁻¹, 7.0 km/s, 0.42 ps, 1.4%; branch 1 at q = (2/5, 1/5, 0), ×4, 48 cm⁻¹, 2.9 km/s, 1.6 ps, 1.0%; branch 5 at q = (1/5, 1/5, 0), ×4, 75 cm⁻¹, 6.7 km/s, 0.26 ps, 1.0%; branch 1 at q = (2/5, 0, 0), ×2, 44 cm⁻¹, 3.5 km/s, 1.9 ps, 0.8%; branch 2 at q = (0, 0, 1/5), ×2, 34 cm⁻¹, 3.3 km/s, 1.1 ps, 0.8%. The modes nearest Γ also stand for the longer waves that the mesh misses, so their shares, and those of the lowest frequencies, depend on the mesh. The four-phonon rates are sampled at random, so the lifetime and share of a mode that is scattered mostly that way can be far off.", "It would be 76% higher without four-phonon scattering, the same with one isotope of each element, and the same by relaxation times, which treat every collision as resisting the flow. Tunnelling between modes gives 70% of it, or 0.88 W/(m K), which is left out of the shares of the heat above. In grains of 100 nm, whose walls scatter every phonon, it is 1.25 W/(m K), or 99% as much. That includes 0.88 W/(m K) of tunnelling, which was calculated again with the walls' scattering added to the modes' widths. Of the heat in those grains, tunnelling aside, half is carried below 161 cm⁻¹ and nine tenths below 431, and the lowest three branches carry 20%. With tunnelling, the conductivity within such a grain is 1.29 W/(m K) along a, 1.22 along b and 1.23 along c. Tunnelling isn't calculated again for the mean values without four-phonon scattering and with one isotope of each element, but is held at 0.88 W/(m K).", "By the fitted force constants, the lowest optical mode at Γ is 42 cm⁻¹, with 94% of its kinetic energy on O (80% on O4); and the lowest mode of the waves that double the cell, at q = (1, 0, 1/2), is 12 cm⁻¹, with 93% of its kinetic energy on O (77% on O5). Under 40 cm⁻¹ the fit can be off by tens of cm⁻¹, and can hide a weak instability. A mode can be low because its atoms are heavy, so these shares needn't show which atom is held most loosely.", "At 600 K its phonons are strongly damped. Heat then also shifts their frequencies, which is left out, and can change the value by a third or more. The widths and the four-phonon share may be too high, and the conductivity too low, since the crystal has stiff bonds, with phonons up to 1079 cm⁻¹, and where such bonds swing, as in a molecular ion, this method can overstate four-phonon scattering.", "A separate calculation of its harmonic spectrum, by frozen waves, found no imaginary mode at its own wavevectors.", "The remaining notes are on the crystal's structure and ground state.", "The crystal lies 14 meV per atom above another structure of this formula, one from the Materials Project in space group Cmcm."]}, "run_times": {"this_property": ["Drawing of randomly displaced supercells: 3 s on 4 vCPUs (Intel Xeon).", "r²SCAN single point, 68 runs: from 10 s (96 atoms, 4 k-points) to 38 s (120 atoms, 2×2×2 k-mesh) on 16 vCPUs (AMD EPYC), summing to 19 min.", "r²SCAN single point, 6 runs (72 atoms, 4 k-points): 23 to 38 s each on 4 vCPUs (AMD EPYC), summing to 3.1 min.", "r²SCAN DFPT permittivity and Born charges with their ground state (24 atoms, 50 k-points, further k-points of its own for the field's response): 57 s on 4 vCPUs (Intel Xeon 6975P-C).", "phono3py and FourPhonon, phonon Boltzmann transport with three-phonon scattering and randomly sampled four-phonon processes, after a fit of force constants to given forces (24 atoms, 250 three-phonon q-points): 6.8 min on 16 vCPUs (AMD EPYC).", "Together these used 7.2 vCPU-hours."]}}